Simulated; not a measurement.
{"formula": "Ra2NpN3", "space_group": "Cmme", "property": "relaxed structure and formation energy", "method": {"name": "r²SCAN", "program": "dft", "known_error": "On compounds of Pa to Cm in our tests, with or without rVV10, it missed over 50 measured formation enthalpies by 0.07 to 0.08 eV per atom and 147 volumes by 2.2% on average."}, "notes": ["DFT took every step of the relaxation. No distortion of lower symmetry was looked for, except any that an order of spins or orbitals brings, so the crystal may be unstable against one.", "The values with spin–orbit coupling rest on a further run, with no atom moved and the spins started along c. All the others leave it out. With Pa to Cm we haven't tested the coupling's effect on the formation energy against measurement, and it can differ much between functionals and between programs.", "The hull is built from a list of measured and predicted phases of these elements, in the same method. Most of those were relaxed by a learned potential and then loosely by DFT, which in a few left the potential's cell as it was.", "In our tests the cohesive energies of Th to Cm missed by up to 1 eV per atom.", "A label such as N1 counts that element's sites, in the structure's order.", "The formation energy is relative to bcc Ra, α-Np and N₂ molecules.", "Our list of phases has no other structure of this formula, so none was compared.", "Nearly all the compounds of Ra from which the hull is built are copies of like elements' compounds, so a missing competing phase is likelier than usual.", "A partly filled 5f shell has several states in r²SCAN, and a calculation can end in one that is up to 0.1 eV per atom above the lowest, with another gap and another ranking of the magnetic orders.", "The moments on neptunium are the spins alone, without the orbital moment, which opposes the spin and is usually as large or larger. The real moments on neptunium, and their order, may be quite different, or they may vanish.", "Radium and neptunium have no stable isotopes, so this crystal is radioactive.", "Its band edges weren't searched for again with spin–orbit coupling, so its gap with that may be too wide. Its two gaps alone don't show whether spin–orbit coupling has inverted the bands.", "With spin–orbit coupling a gap in r²SCAN is usually too narrow, unless the bands are inverted, so it needn't be nearer the real one than the gap without.", "r²SCAN can choose the wrong magnetic order, or give one to a crystal that really has none."], "structure": {"cell": {"a": 6.232, "b": 14.044, "c": 6.138}, "sites": [["Ra", "8m", 0, 0.0993, 0.2381], ["Np", "4g", 0, 0.25, 0.755], ["N", "4e", 0.25, 0.25, 0], ["N", "8m", 0, 0.111, 0.7335]], "relaxed_in": "r²SCAN", "before_relaxation": {"source": "a guess, made by putting other elements into another crystal's structure, with its cell estimated from like compounds, by learned potentials and a fit to DFT's volumes", "space_group": "Cmme", "cell": {"a": 6.226, "b": 15.151, "c": 6.15}, "sites": [["Ra", "8m", 0, 0.0997, 0.2401], ["Np", "4g", 0, 0.25, 0.7542], ["N", "4e", 0.25, 0.25, 0], ["N", "8m", 0, 0.1067, 0.7246]]}}, "values": {"formation_energy_eV_per_atom": -1.001, "energy_above_hull_meV_per_atom": 0, "cohesive_energy_eV_per_atom": 4.61, "band_gap_eV": 0.39, "gap_is_direct": true, "least_direct_gap_eV": 0.39, "density_g_per_cm3": 9.04, "volume_Å3_per_atom": 22.38, "magnetic_order": "antiferromagnetic", "kind_of_order_is_decided_in_this_method": true, "net_moment_μB_per_formula_unit": 0.0, "formation_energy_with_spin_orbit_eV_per_atom": -1.024, "band_gap_with_spin_orbit_eV": 0.25, "dimensions_of_bonding": 3, "is_polar": false, "nearest_neighbours_Å": {"Np–N": 1.96, "Ra–N": 2.96}, "neighbours": {"Ra": "7 N at 2.96 to 3.12 Å", "Np": "4 N (2 at 1.96 and 2 at 2.17 Å) [NpN₄, with angles of 92, 93 and 172°]", "N1": "2 Np at 2.17 Å (180° apart) and 4 Ra at 3.01 Å", "N2": "1 Np at 1.96 Å and 5 Ra at 2.96 to 3.12 Å"}, "shortest_distances_of_other_pairs_Å": {"Ra–Np": 3.64}, "lowest_mixture_of_other_formulas": [{"formula": "Ra3NpN4", "space_group": "Pmn2_1", "share_of_atoms": 0.667, "formation_energy_eV_per_atom": -0.819, "structure_is_by_analogy": true}, {"formula": "Np2N3", "space_group": "Ia-3", "share_of_atoms": 0.208, "formation_energy_eV_per_atom": -1.549, "structure_is_from": "the Materials Project"}, {"formula": "Ra2N", "space_group": "R-3m", "share_of_atoms": 0.125, "formation_energy_eV_per_atom": -0.375, "structure_is_by_analogy": true}], "energy_above_that_mixture_meV_per_atom": -85}, "notes_on_the_results": {"notes": ["Through its 7 N, Ra shares faces with 2 Ra and 1 Np, edges with 7 Ra and 2 Np, and corners with 6 Ra and 2 Np. Through its 4 N, Np shares faces with 2 Ra, edges with 4 Ra, and corners with 4 Ra and 2 Np (Np–N–Np 180°).", "The relaxed crystal is itself among the listed phases, one built by analogy with a form of Ba₂NpN₃.", "Its gap is called direct or indirect in the zone of the magnetic cell, which is twice as large as the crystal's primitive cell and folds its bands. r²SCAN puts the filled 5f levels of neptunium too high and the empty ones too low, so the real gap may be much wider than r²SCAN's."]}, "run_times": {"relaxation_and_ground_state": ["r²SCAN single point, 9 runs (12 atoms): from 38 s (72 k-points, spin-polarised, light settings) to 2.8 min (144 k-points, spin-polarised) on 4 vCPUs (Intel Xeon), summing to 10 min.", "r²SCAN single point, 34 runs (spin-polarised): from 20 s (24 atoms, 32 k-points, light settings) to 2.0 min (24 atoms, 45 k-points, light settings) on 16 vCPUs, summing to 28 min.", "r²SCAN relaxation, 4 runs (spin-polarised): from 25 s (12 atoms, 64 k-points, 2 steps) to 3.8 min (24 atoms, 45 k-points, 9 steps) on 16 vCPUs, summing to 7.9 min.", "r²SCAN single point with band energies, 3 runs (24 atoms, spin-polarised): from 30 s (80 k-points, bands at 8 k-points) to 79 s (80 k-points, bands at 62 k-points) on 16 vCPUs, summing to 2.4 min.", "r²SCAN+SOC single point with band energies (24 atoms, 24 k-points, bands at 11 k-points): 9.8 min on 16 vCPUs (Intel Xeon).", "Together these used 14 vCPU-hours."]}}